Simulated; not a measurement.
{"formula": "La2Pt3ZnGe4", "space_group": "P-4m2", "property": "relaxed structure and formation energy", "method": {"name": "r²SCAN", "program": "our DFT code", "known_error": "On alloys and other crystals with few anions or none in our tests, it missed measured formation enthalpies by 0.05 eV per atom and volumes by 1.5% on average. Its competing phases and elements may have used any of our builds. Put on one zero, their energies agreed within 0.13 meV per atom in nine of ten, but about one magnetic run in fifty ended in another state."}, "notes": ["A learned potential took the relaxation's first steps, and DFT finished it. No distortion of lower symmetry was looked for, except any that an order of spins or orbitals brings, so the crystal may be unstable against one.", "The values with spin–orbit coupling rest on a further run, with no atom moved. All the others leave it out. In our tests on six compounds, our DFT code and VASP differed by 0.01 eV per atom on average in the coupling's effect on the formation energy.", "The hull is built from a list of measured and predicted phases of these elements, in the same method. Most of those were relaxed by a learned potential and then loosely by DFT, which in a few left the potential's cell as it was.", "In our tests the cohesive energies of 22 transition metals missed by 0.4 eV per atom on average, and a compound carries its elements' errors in proportion.", "The states at the Fermi level are averaged over about 0.1 eV.", "A label such as Pt1 counts that element's sites, in the structure's order.", "The formation energy is relative to double hcp La, fcc Pt, hcp Zn and diamond Ge.", "Our list of phases has no other structure of this formula, so none was compared."], "structure": {"cell": {"a": 4.364, "c": 10.231}, "sites": [["La", "2g", 0, 0.5, 0.2517], ["Pt", "1a", 0, 0, 0], ["Pt", "2g", 0, 0.5, 0.6215], ["Zn", "1b", 0.5, 0.5, 0], ["Ge", "1c", 0.5, 0.5, 0.5], ["Ge", "1d", 0, 0, 0.5], ["Ge", "2g", 0, 0.5, 0.8656]], "relaxed_in": "r²SCAN", "before_relaxation": {"source": "a calculated one from the Alexandria database", "space_group": "P-4m2", "cell": {"a": 4.403, "c": 10.236}, "sites": [["La", "2g", 0, 0.5, 0.2498], ["Pt", "1a", 0, 0, 0], ["Pt", "2g", 0, 0.5, 0.622], ["Zn", "1b", 0.5, 0.5, 0], ["Ge", "1c", 0.5, 0.5, 0.5], ["Ge", "1d", 0, 0, 0.5], ["Ge", "2g", 0, 0.5, 0.8659]]}}, "values": {"formation_energy_eV_per_atom": -0.955, "energy_above_hull_meV_per_atom": 0, "cohesive_energy_eV_per_atom": 5.14, "band_gap_eV": 0.0, "states_at_fermi_level_per_eV_per_atom": 0.36, "unenhanced_sommerfeld_coefficient_mJ_per_K2_per_mol_of_atoms": 0.85, "density_g_per_cm3": 10.39, "volume_Å3_per_atom": 19.48, "magnetic_order": "none", "formation_energy_with_spin_orbit_eV_per_atom": -0.945, "band_gap_with_spin_orbit_eV": 0.0, "states_at_fermi_level_with_spin_orbit_per_eV_per_atom": 0.37, "dimensions_of_bonding": 3, "is_polar": false, "nearest_neighbours_Å": {"Pt–Ge": 2.5, "Zn–Ge": 2.58, "La–Ge": 3.31}, "neighbours": {"La": "8 Ge (4 at 3.31 and 4 at 3.35 Å), 6 Pt (4 at 3.35 and 2 at 3.38 Å) and 2 Zn at 3.38 Å [1 more Ge at 3.95 Å]", "Pt1": "4 Ge at 2.58 Å, 4 Zn at 3.09 Å and 4 La at 3.38 Å", "Pt2": "5 Ge (1 at 2.50 and 4 at 2.51 Å) and 4 La at 3.35 Å", "Zn": "4 Ge at 2.58 Å, 4 Pt at 3.09 Å and 4 La at 3.38 Å", "Ge1 and Ge2": "4 Pt at 2.51 Å, 4 Ge at 3.09 Å and 4 La at 3.35 Å", "Ge3": "3 Pt (1 at 2.50 and 2 at 2.58 Å), 2 Zn at 2.58 Å and 4 La at 3.31 Å [1 more La at 3.95 Å]"}, "shortest_distances_of_other_pairs_Å": {"Pt–Pt": 3.96}, "lowest_mixture_of_other_formulas": [{"formula": "LaPtGe2", "space_group": "Cmcm", "share_of_atoms": 0.533, "formation_energy_eV_per_atom": -1.011, "structure_is_by_analogy": true}, {"formula": "LaPt2Ge2", "space_group": "P2_1/c", "share_of_atoms": 0.333, "formation_energy_eV_per_atom": -1.045, "structure_is_from": "the Materials Project"}, {"formula": "PtZn3", "space_group": "I4/mmm", "share_of_atoms": 0.133, "formation_energy_eV_per_atom": -0.441, "structure_is_from": "the Materials Project"}], "energy_above_that_mixture_meV_per_atom": -9}, "notes_on_the_results": {"notes": ["The relaxed crystal is itself among the listed phases, one from Alexandria.", "No lower state came from starting with parallel or opposed spins."]}, "run_times": {"relaxation_and_ground_state": ["The learned potential PET-MAD, first guess at the structure, which DFT may not use (10 atoms): 11 s on 4 vCPUs (AMD EPYC).", "Our DFT code, r²SCAN single point, 8 runs (10 atoms): from 12 s (196 k-points, light settings) to 29 s (192 k-points, spin-polarised, light settings) on 4 vCPUs (AMD EPYC), summing to 2.7 min.", "Our DFT code, r²SCAN single point, 4 runs (20 atoms, spin-polarised, light settings): from 19 s (98 k-points) to 28 s (96 k-points) on 16 vCPUs (AMD EPYC), summing to 90 s.", "Our DFT code, r²SCAN relaxation (10 atoms, 196 k-points, 5 steps): 28 s on 4 vCPUs (AMD EPYC).", "Our DFT code, r²SCAN single point with band energies (10 atoms, 256 k-points, bands at 115 k-points): 13 s on 16 vCPUs (AMD EPYC).", "Our DFT code, r²SCAN single point with density of states (10 atoms, 147 k-points, 1,176-point k-mesh for the density of states): 13 s on 16 vCPUs (AMD EPYC).", "Our DFT code, r²SCAN+SOC single point with density of states (10 atoms, 147 k-points, 1,176-point k-mesh for the density of states): 35 s on 16 vCPUs (AMD EPYC).", "Together these used 54 vCPU-minutes."]}}